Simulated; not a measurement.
{"formula": "Li2Fe3(P2O7)2", "space_group": "P2_1/c", "property": "electric field gradients and quadrupole couplings", "method": {"name": "r²SCAN+U (U = 2.5 eV on Fe)", "program": "dft", "known_error": "In our tests on 74 crystals, none a known magnet or with a U, 83 quadrupole couplings lay typically 10% from the measured ones, but small ones can be far off, and in four salts with nearly degenerate d orbitals Fe's Mössbauer splittings were mostly 1.6 to 3 times too large."}, "notes": ["The gradients are for atoms at rest. Vzz is the tensor's principal value of largest size. A coupling is the size of eQVzz/h, for the isotope's tabulated quadrupole moment Q (Stone, IAEA, INDC(NDS)-0833, 2021). A site's number counts its element's sites in the structure's order.", "The gradients are those of the magnetic state, whose order, uneven filling of the orbitals or slight distortion can give a site a gradient or an asymmetry that the structure's symmetry forbids. Where it makes a site's atoms differ, the largest is given. An NQR line leaves out the hyperfine field of that order, which would split it.", "The remaining notes are on the crystal's structure and ground state.", "In our tests on oxides, the gap in r²SCAN with a U missed measured ones by 0.5 eV on average, and was about as often too wide as too narrow.", "r²SCAN+U can choose the wrong magnetic order, or give one to a crystal that really has none."], "caution": "The crystal's structure or ground state is in some doubt; see the notes after the results.", "structure": {"cell": {"a": 7.319, "b": 7.884, "c": 9.459, "beta": 109.38}, "sites": [["Li", "4e", 0.2984, 0.089, 0.8721], ["Fe", "2a", 0, 0, 0], ["Fe", "4e", 0.1959, 0.1206, 0.5227], ["P", "4e", 0.115, 0.7081, 0.8035], ["P", "4e", 0.4048, 0.0424, 0.2763], ["O", "4e", 0.0177, 0.211, 0.8607], ["O", "4e", 0.0386, 0.5823, 0.8925], ["O", "4e", 0.1499, 0.6204, 0.3783], ["O", "4e", 0.2896, 0.104, 0.1179], ["O", "4e", 0.3175, 0.6404, 0.7997], ["O", "4e", 0.3842, 0.1621, 0.3952], ["O", "4e", 0.3875, 0.494, 0.2067]], "relaxed_in": "r²SCAN+U (U = 2.5 eV on Fe)", "starting_structure": "a calculated one from the Materials Project"}, "values": {"sites": {"Li": {"Vzz_1e21_V_per_m2": 0.24, "asymmetry": 0.66, "Vzz_axis": "at 87° to its shortest bond (to O)", "isotope": "7Li", "quadrupole_coupling_size_MHz": 0.232, "highest_NQR_line_MHz": 0.124}, "Fe1": {"Vzz_1e21_V_per_m2": 16.4, "asymmetry": 0.3}, "Fe2": {"Vzz_1e21_V_per_m2": 17.2, "asymmetry": 0.31}, "P1": {"Vzz_1e21_V_per_m2": 4.77, "asymmetry": 0.24}, "P2": {"Vzz_1e21_V_per_m2": 6.44, "asymmetry": 0.21}, "O1": {"Vzz_1e21_V_per_m2": 9.11, "asymmetry": 0.37, "isotope": "17O", "quadrupole_coupling_size_MHz": 5.64, "highest_NQR_line_MHz": 1.65}, "O2": {"Vzz_1e21_V_per_m2": 8.1, "asymmetry": 0.77, "isotope": "17O", "quadrupole_coupling_size_MHz": 5.02, "highest_NQR_line_MHz": 1.38}, "O3": {"Vzz_1e21_V_per_m2": 9.06, "asymmetry": 0.43, "isotope": "17O", "quadrupole_coupling_size_MHz": 5.61, "highest_NQR_line_MHz": 1.63}, "O4": {"Vzz_1e21_V_per_m2": 8.83, "asymmetry": 0.33, "isotope": "17O", "quadrupole_coupling_size_MHz": 5.47, "highest_NQR_line_MHz": 1.61}, "O5": {"Vzz_1e21_V_per_m2": 13.6, "asymmetry": 0.39, "isotope": "17O", "quadrupole_coupling_size_MHz": 8.43, "highest_NQR_line_MHz": 2.46}, "O6": {"Vzz_1e21_V_per_m2": 8.83, "asymmetry": 0.41, "isotope": "17O", "quadrupole_coupling_size_MHz": 5.47, "highest_NQR_line_MHz": 1.59}, "O7": {"Vzz_1e21_V_per_m2": 9.27, "asymmetry": 0.36, "isotope": "17O", "quadrupole_coupling_size_MHz": 5.74, "highest_NQR_line_MHz": 1.68}}}, "ground_state": {"method": "r²SCAN+U", "program": "dft", "energy_above_hull_meV_per_atom": 0, "magnetic_order": "antiferromagnetic"}, "notes_on_the_results": {"notes": ["The remaining notes are on the crystal's structure and ground state.", "Learned potentials relaxed some other structures of this formula and put them higher, and DFT didn't calculate them, so one may still be lower.", "The electrons with a U may settle in several states, and this is the lowest that a search found in this cell."]}, "run_times": {"this_property": ["r²SCAN+U single point with electric field gradients (46 atoms, 80 k-points, spin-polarised): 2.0 min on 16 vCPUs (AMD EPYC)."]}}